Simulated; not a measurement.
{"formula": "CoPSe", "space_group": "Pbca", "property": "point defect", "of": {"defect": "O on Se's site"}, "method": {"name": "r²SCAN supercell at one k-point, searched from several starting structures in PBEsol, corrected for its size, and set against HSE06's band edges", "program": "VASP 6.6.1, with our DFT code for the band edges and the permittivity, and pydefect 0.10.1 for the correction"}, "notes": ["Charges from +2 to −2 were calculated, in a supercell of 96 atoms whose images lie 11.3 Å apart. There, at one mean-value k-point, away from Γ, VASP relaxed 16 defect structures with PBEsol, and then, with r²SCAN, the best at each charge that the defect held. A relaxation stops, often at its first step in the second functional, once it is predicted to gain under 4 meV more in the first or 8 meV in the second, and that gain is counted. One that runs out of steps may have up to 50 meV left. The size correction (after Kumagai and Oba) uses a static permittivity of 22 to 23 by axis.", "An electron that might trap itself beside it wasn't sought. Only the nearest neighbours are listed, so longer bonds may be left out."], "caution": "Some of these results are doubtful; see the notes after them.", "values": {"stable_charges": null, "transition_levels": null, "formation_energy_with_fermi_level_at_valence_band_top_eV": null, "formation_energy_with_fermi_level_in_mid_gap_eV": null}, "structure": {"cell": {"a": 5.577, "b": 5.659, "c": 11.191}, "sites": [["Co", "8c", 0.0135, 0.1787, 0.1198], ["P", "8c", 0.1264, 0.6807, 0.5648], ["Se", "8c", 0.1184, 0.0703, 0.3237]], "relaxed_in": "r²SCAN", "starting_structure": "a calculated one from the Materials Project"}, "ground_state": {"method": "r²SCAN", "program": "our DFT code", "energy_above_hull_meV_per_atom": 0, "magnetic_order": "none"}, "notes_on_the_results": {"notes": ["The band edges are HSE06's, by our DFT code, 1.5 eV apart. Aligned by the mean electrostatic potential, HSE06's valence-band top lies 0.32 eV below r²SCAN's, and its conduction-band bottom 0.32 eV above r²SCAN's, whose gap is 0.82 eV with the supercell's settings. Unless it is said below, a deep level stays put while those edges move, so its depth changes by that edge's shift.", "The defect's levels aren't settled, since at a charge of +1 a run didn't finish or didn't settle.", "The study goes on without counting those runs of the defect, so none of the numbers below is settled. As the Fermi level rises through the gap, the defect's charge goes from +1 to 0. (+1/0) lies 0.28 eV above the valence-band top and 1.19 eV below the conduction-band bottom.", "At a charge of 0, it has 1 P at 1.63 Å and 2 Co at 2.32 to 2.60 Å, where Se had 1 P at 2.33 Å and 3 Co at 2.37 to 2.43 Å (of which 1 Co is now 2.65 Å away), and lies 0.4 Å off the site. At a charge of +1, with one unpaired electron and 71% of the atoms' spin on two Co, it has 1 P at 1.61 Å and 3 Co at 2.37 to 2.61 Å, where Se had 1 P at 2.33 Å and 3 Co at 2.37 to 2.43 Å, and lies 0.3 Å off the site.", "Formation energy, not settled: 1.90 eV with the Fermi level in mid-gap (1.62 eV at the valence-band top and 1.90 eV at the conduction-band bottom), under the conditions of growth that favour the defect most, with chemical potentials, counted from the elements at 0 K, of −2.87 eV for O and −0.42 eV for Se, in equilibrium with solid CoP from the Materials Project, solid Co₂P (structure by analogy) and solid CoP₂O₆ from the Materials Project.", "At a charge of +1 the defect can capture an electron from the conduction-band bottom, which frees 1.19 eV. Its luminescence isn't settled, since its levels aren't, so these numbers are only for information. The atoms then move, by 1.8 amu^½ Å in mass-weighted distance, and give 0.26 eV to phonons, so the emission peaks at 0.93 eV. By the forces that set off that motion, the phonons' mean energy is 34 meV, and so the Huang–Rhys factor is 7.6. That makes the band 0.22 eV wide at half its height in the cold, and 0.29 eV at 300 K. The two states' parabolas cross 0.84 eV up, which is the classical barrier to capture without light. Any error in HSE06's gap passes into these energies.", "At a charge of +1 at least one starting structure didn't settle, or rearranged the whole cell, and is left out.", "The remaining notes are on the crystal's structure and ground state.", "At its size, the gap in r²SCAN is typically 20 to 40% too narrow, by our tests, and can be under half the real one."], "on_the_method": {"known_error": "This sort of defect wasn't checked systematically, but donors' levels deeper than 0.1 eV were 0.4 eV from measured ones on average, and anion vacancies' 0.6 eV; formation energies were 0.5 eV off for Schottky and Frenkel pairs, nearly all in halides, and a like calculation of neutral oxygen vacancies was 0.8 eV off."}}, "run_times": {"this_property": ["Our DFT code, r²SCAN single point (24 atoms, 24 k-points): 16 s on 4 vCPUs (Intel Xeon).", "Our DFT code, HSE06 single point with band energies (24 atoms, 75 k-points, bands at 6 k-points): 9.3 min on 32 vCPUs (Intel Xeon).", "Our DFT code, r²SCAN single point with band energies (24 atoms, 64 k-points, bands at 4 k-points): 47 s on 4 vCPUs (Intel Xeon).", "Our DFT code, r²SCAN DFPT Γ-point phonons, permittivity and Born charges with their ground state (24 atoms, 64 k-points, further k-points of its own for the field's response): 4.0 min on 16 vCPUs (Intel Xeon).", "pydefect, finite-size charge corrections, 15 runs: 2 to 3 s each on 4 vCPUs, summing to 34 s.", "Its runs, timed or not, include those on the perfect crystal, and any on an element, but not those behind its hull of competing phases."]}}